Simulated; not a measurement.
{"formula": "CuC5O2N2H3Br", "space_group": "Pmc2_1", "property": "optical response and colour of a metal", "method": {"name": "r²SCAN+rVV10", "program": "dft", "known_error": "In our tests on 21 metals, its reflectance near 633 nm missed the measured one by 4 percentage points in the median, but by 19 to 28 in copper, TiN and AuAl₂, and in an earlier test by 38 in VN."}, "notes": ["The spectrum is that of independent particles, without local fields or spin–orbit coupling. The free electrons' damping isn't calculated, but taken as 0.1 eV. The transitions between bands are smeared by 0.1 eV, and their lifetimes, which would smooth peaks and dips, are left out.", "A reflectance is a flat surface's at normal incidence, and the colour is that of its mirror reflection in daylight. They and ε are means over polarisations. The film is free-standing and has that mean ε, and the sunlight is AM1.5G. The sphere is far smaller than the wavelength, and a value for a range is a mean over photon energy.", "These are the figures of the magnetic order that is given, and can change much with that order. The plasma energy and colour can be far off if the moments are false. Local fields would change ε most for light polarised perpendicular to its layers.", "The lowest plasmon is taken as the first energy at which ε₁ rises through zero with an ε₂ under 2, or under 5 if that zero is sharp. The strongest peak of energy loss can lie far higher.", "The remaining notes are on the crystal's structure and ground state.", "r²SCAN binds monovalent Cu in oxides too weakly against divalent Cu and the metal, by about 0.1 eV for each Cu atom in our test against measurement. So it makes Cu₂O unstable against CuO and Cu, though the real one is stable. r²SCAN binds monovalent Cu in halides too weakly against divalent Cu and the metal, by 0.3 to 0.5 eV for each Cu atom in our tests against measurement. So it makes the real CuCl, CuBr and CuI unstable, and halides with less Cu too stable.", "Without a U, r²SCAN+rVV10 can turn an insulating salt or complex with moments into a metal.", "r²SCAN+rVV10 can give a metal moments that are too large, or that the real one lacks, and can choose the wrong order."], "caution": "The crystal's structure or ground state is in some doubt; see the notes after the results.", "values": {"unscreened_plasma_energy_of_free_electrons_eV": 1.45, "least_unscreened_plasma_energy_over_polarisations_eV": 0.03, "polarisation_of_plasmon_and_onset": "along a", "lowest_plasmon_eV": 1.01, "interband_onset_eV": null, "width_of_clear_window_above_plasmon_eV": 1.95, "reflectance_percent": {"450 nm": 10, "550 nm": 11, "633 nm": 11, "650 nm": 11}, "permittivity_at_633_nm": {"ε1": 3.7, "ε2": 0.82}, "interband_ε2": {"0.5 eV": 0.54, "0.75 eV": 0.15, "1 eV": 0.03, "1.25 eV": 0.0, "1.5 eV": 0.09, "2 eV": 0.85, "3 eV": 0.82, "5 eV": 2.5}, "colour_CIELAB": {"L*": 40, "a*": 0, "b*": 3, "C*": 3}, "sunlight_absorbed_by_an_opaque_piece_percent": 85, "daylight_through_a_10_nm_film_percent": 88, "width_of_hyperbolic_range_eV": 0.66, "absorption_of_a_small_sphere_in_water_um2_per_um3": {"400 to 700 nm": 4.3, "700 to 1350 nm": 1.1}, "mean_interband_ε2_from_800_to_2500_nm": 0.11}, "structure": {"cell": {"a": 5.634, "b": 6.397, "c": 9.296}, "sites": [["Cu", "2a", 0, -0.0101, 0], ["C", "2b", 0.5, 0.0899, 0.0311], ["C", "2b", 0.5, 0.1224, 0.4627], ["C", "2b", 0.5, 0.4601, 0.1633], ["C", "4c", 0.2929, 0.3609, 0.1268], ["O", "4c", 0.2994, 0.2021, 0.4387], ["N", "4c", 0.2908, 0.1759, 0.0606], ["H", "2b", 0.5, 0.3911, 0.7184], ["H", "4c", 0.129, 0.4354, 0.1535], ["Br", "2a", 0, 0.1735, 0.7534]], "relaxed_in": "r²SCAN+rVV10", "starting_structure": "a measured one from the Crystallography Open Database"}, "ground_state": {"method": "r²SCAN+rVV10", "program": "dft", "energy_above_hull_meV_per_atom": 249, "magnetic_order": "ferromagnetic", "kind_of_order_is_decided_in_this_method": false}, "notes_on_the_results": {"notes": ["The free electrons' plasma energy is 1.45 eV (1.9 along a, 0.0 along b and 1.6 along c). The plasmon is given for light polarised along a, where the crystal conducts best. With the transitions between bands, the lowest plasmon lies at 1.01 eV, where that polarisation's ε₁ rises through zero and ε₂, with the free electrons' part, is 0.38. By axis, the lowest plasmons are: 1.01 eV along a, 5.69 eV along b and 0.94 eV along c.", "Up to 8 eV, the mean ε₂ of the transitions between bands has local peaks of 1.1 at 2.2 eV, 4.3 at 5.3 eV and 3.4 at 6.9 eV. For light polarised along a, the ε₂ of the transitions between bands is already over 1 at 0.3 eV, the lowest energy that is looked at, so no onset is given. But it falls under 1 higher up. Counting only energies below 5 eV, it stays there longest from 0.49 eV, and that stretch ends at 2.96 eV. It stays under 1 from the plasmon up to 2.96 eV, which is a clear window of 1.95 eV.", "At 633 nm, depending on the polarisation, it reflects 10% along a, 13% along b and 11% along c, a contrast of 3 points.", "Between 0.5 and 5 eV, a small sphere of it in water absorbs with its most prominent peak at 0.76 eV, where its cross-section for each volume is 33 μm² per μm³ and ε is −3.4 + 1.0i for the polarisation that absorbs most. The sphere's plasmon needs ε₁ near −3.5 and a small ε₂.", "From 0.3 eV, the lowest energy that is looked at, to 0.96 eV the crystal is hyperbolic: ε₁ is negative for one polarisation and positive for another, and in both larger in size than ε₂. The loss matters least at 0.61 eV, where ε is −7.6 + 2.0i along a, 3.9 + 0.09i along b and −4.9 + 1.5i along c. Its upper end is set by the negative ε₁, and just beyond it ε is −0.42 + 0.45i along a.", "The remaining notes are on the crystal's structure and ground state.", "Its cell's a ends 6% longer than in the measured structure from which it began, which is beyond the usual error.", "The magnetic order is undecided, since the lowest states are too close to rank with confidence.", "The ground state's Fermi level lies about 0.5 eV below a gap of about 1.0 eV, with 2 holes between them for every 28 atoms."]}, "run_times": {"this_property": ["r²SCAN+rVV10 single point with independent-particle optics (28 atoms, 288 k-points, 108 empty bands, spin-polarised): 91 min on 16 vCPUs (AMD EPYC)."]}}